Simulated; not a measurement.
{"formula": "Cs2PdPo2", "space_group": "Immm", "property": "electric field gradients and quadrupole couplings", "method": {"name": "r²SCAN+rVV10", "program": "dft", "known_error": "In our tests on 74 crystals, 83 quadrupole couplings of various elements lay typically 10% from the measured ones, and within 25% four times in five, though small ones can be far off."}, "notes": ["The gradients are for atoms at rest. Vzz is the tensor's principal value of largest size. A coupling is the size of eQVzz/h, for the isotope's tabulated quadrupole moment Q (Stone, IAEA, INDC(NDS)-0833, 2021).", "Spin–orbit coupling is left out, which can move the gradients at and beside Po. In our tests it moved some heavy elements' by next to nothing, and Bi's in Bi₂Se₃ by over half.", "We haven't compared a gradient at Po with measurement, so the known error doesn't cover it.", "The remaining notes are on the crystal's structure and ground state.", "Nearly all the compounds of Po from which the hull is built are copies of like elements' compounds, so a missing competing phase is likelier than usual.", "Without spin–orbit coupling, the gap in r²SCAN+rVV10 of a compound of Pb, Bi or Po can be far wider than the real one, as it is in PbTe and Bi₂Te₃.", "With spin–orbit coupling a gap in r²SCAN+rVV10 is usually too narrow, so it needn't be nearer the real one than the gap without."], "values": {"sites": {"Cs": {"Vzz_1e21_V_per_m2": 7.84, "asymmetry": 0.56, "Vzz_axis": "along a", "isotope": "133Cs", "quadrupole_coupling_size_MHz": 0.65, "highest_NQR_line_MHz": 0.135}, "Pd": {"Vzz_1e21_V_per_m2": null}, "Po": {"Vzz_1e21_V_per_m2": -70.6, "asymmetry": 0.09}}}, "structure": {"cell": {"a": 4.159, "b": 8.468, "c": 11.422}, "sites": [["Cs", "4i", 0, 0, 0.2987], ["Pd", "2b", 0, 0.5, 0.5], ["Po", "4g", 0, 0.2129, 0]], "relaxed_in": "r²SCAN+rVV10", "starting_structure": "a guess, made by putting other elements into another crystal's structure, with its cell estimated from like compounds, by learned potentials and a fit to DFT's volumes"}, "ground_state": {"method": "r²SCAN+rVV10", "program": "dft", "energy_above_hull_meV_per_atom": 0, "magnetic_order": "none"}, "notes_on_the_results": {"notes": ["In 10²¹ V/m², Vzz comes out as −3.78 (asymmetry 0.38) at Pd. That isn't given as a value, since it's what is left of large parts that cancel, on which our codes have disagreed."]}, "run_times": {"this_property": ["r²SCAN+rVV10 single point with electric field gradients (5 atoms, 288 k-points): 30 s on 4 vCPUs (Intel Xeon)."]}}